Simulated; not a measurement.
{"formula": "Cr3BO6", "space_group": "Pnma", "property": "refractive index and optical absorption", "method": {"name": "r²SCAN+U by independent particles, moved to HSE06's gap, without excitons, local fields, phonons or spin–orbit coupling", "program": "dft", "known_error": "We have no test on magnets, and in our tests on 54 other crystals with direct gaps over 1.2 eV, it missed the refractive index measured below the gap by 3% on average."}, "notes": ["In a magnet one shift for all transitions is crude, and those within an ion's own shell, which colour many such crystals, are missing. Its magnetic order, with its orbitals, has less symmetry than the given structure, and so adds to any difference between polarisations. Domains, or warmth, would average that part out.", "The onsets share the error of HSE06's gap. In our tests on 44 magnetic insulators of 3d metals, HSE06 missed the measured gap, mostly an edge of absorption, by 0.7 eV on average, and was usually too wide.", "Coordinates of k are in the reciprocal axes of the conventional cell.", "The remaining notes are on the crystal's structure and ground state.", "In our tests on oxides, the gap in r²SCAN with a U missed measured ones by 0.5 eV on average, and was about as often too wide as too narrow.", "r²SCAN+U can choose the wrong magnetic order, or give one to a crystal that really has none."], "caution": "Some of these results are doubtful; see the notes after them.", "values": {"refractive_index_at_long_wavelengths": 2.09, "electronic_permittivity": 4.38, "refractive_index_at_589_nm": 2.14, "refractive_index_at_589_nm_by_polarisation": {"along a": 2.15, "along b": 2.15, "along c": 2.13}, "birefringence_at_long_wavelengths": 0.019, "birefringence_at_589_nm": 0.02, "abbe_number": 30, "onset_of_direct_absorption_at_1_per_μm_eV": 4.26, "onset_above_band_gap_eV": 0.03, "onset_of_direct_absorption_at_10_per_μm_eV": 4.62, "direct_absorption_at_589_nm_per_μm": 0, "efficiency_of_an_ideal_solar_cell_0.5_μm_thick_by_direct_absorption_percent": 0.0}, "structure": {"cell": {"a": 9.891, "b": 8.406, "c": 4.426}, "sites": [["Cr", "4c", 0.0954, 0.25, 0.0228], ["Cr", "8d", 0.1282, 0.5695, 0.5016], ["B", "4c", 0.2787, 0.25, 0.5793], ["O", "4c", 0.2769, 0.25, 0.2535], ["O", "4c", 0.4186, 0.25, 0.7162], ["O", "8d", 0.0326, 0.0815, 0.2664], ["O", "8d", 0.2112, 0.1098, 0.7278]], "relaxed_in": "r²SCAN+U (U = 1 eV on Cr)", "starting_structure": "a measured one from the Crystallography Open Database"}, "ground_state": {"method": "r²SCAN+U", "program": "dft", "energy_above_hull_meV_per_atom": 21, "magnetic_order": "antiferromagnetic", "kind_of_order_is_decided_in_this_method": false}, "notes_on_the_results": {"notes": ["Every transition is moved up by 1.55 eV, which makes the least direct gap 4.26 eV, as in HSE06. The band gap in HSE06 is 4.23 eV, and without phonons nothing is absorbed between the two.", "The transition across r²SCAN+U's least direct gap, at the zone-boundary point k = (0, 0.5, 0), is weak: its Kane energy 2|p|²/m is 0.04 eV, as a mean over polarisations (0.11 along a, 0.00 along b and 0.00 along c). No transition at that point up to 3.0 eV higher has a mean Kane energy of 1 eV.", "The polarisations' onsets lie close together: their spread, from where one reaches 1 per μm to where all do, is 0.05 eV.", "Up to 11 eV, the mean ε₂, smoothed, has peaks of 3.3 at 5.7 eV and 6.4 at 8.0 eV.", "The order of its spins splits polarisations that the given structure makes alike, so the spread of the onsets is unsure, and the birefringence may owe something to that order.", "The remaining notes are on the crystal's structure and ground state.", "The magnetic order is undecided, since the lowest states are too close to rank with confidence.", "The gap depends on the order: in r²SCAN+U and on the same k-points, another state, with a net moment of 3.0 μB per formula unit, has a gap that is 0.14 eV narrower.", "In its magnetic order, a distortion shifts atoms by up to 0.01 Å, which is averaged out in the structure that is given."]}, "run_times": {"this_property": ["HSE06 single point with band energies (40 atoms, 45 k-points, bands at 10 k-points, spin-polarised): 3.4 min on 32 vCPUs (AMD EPYC).", "r²SCAN+U single point with independent-particle optics, 2 runs (40 atoms, 108 k-points, spin-polarised): 2.6 min (1 k-point for the optics, 115 empty bands) and 36 min (153 empty bands) on 16 vCPUs (AMD EPYC).", "Together these used 12 vCPU-hours."]}}